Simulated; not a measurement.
{"formula": "RbLi2As", "space_group": "Pmmn", "property": "effective masses", "method": {"name": "r²SCAN+rVV10 without spin–orbit coupling or phonons, as the bare bands' conductivity masses, averaged over each edge's carriers at 300 K", "program": "The DFT code and BoltzTraP2 26.3.1", "known_error": "In our tests against HSE06 with spin–orbit coupling, r²SCAN's mean masses were 8% off for the electrons of 12 semiconductors and 13% off for the holes of nine, which were mostly too light."}, "notes": ["A carrier's mass is the harmonic mean over directions.", "The distance to the next band is the least at one k-point, among the states within 0.1 eV of the edge."], "caution": "The crystal's structure or ground state is in some doubt; see the notes after the results.", "structure": {"origin_choice": 2, "cell": {"a": 4.452, "b": 6.875, "c": 6.432}, "sites": [["Rb", "2a", 0.25, 0.25, 0.0981], ["Li", "4e", 0.25, 0.0601, 0.5875], ["As", "2b", 0.25, 0.75, 0.3567]], "relaxed_in": "r²SCAN+rVV10", "starting_structure": "a calculated one, made by putting other elements into a structure from the Materials Project or the Crystallography Open Database and relaxing it with the learned potential PET-OMat"}, "values": {"electron_mass_mₑ": 0.27, "electron_masses_by_direction_mₑ": {"along b": 0.22, "along c": 0.25, "along a": 0.37}, "electron_density_of_states_mass_mₑ": 0.26, "effective_density_of_conduction_states_at_300_K_per_cm3": 3.4e+18, "conduction_bottom_at": "Γ", "distance_to_the_next_conduction_band_eV": 0.97, "hole_mass_mₑ": 0.58, "hole_masses_by_direction_mₑ": {"along a": 0.25, "along b": 0.89, "along c": 31}, "hole_density_of_states_mass_mₑ": 1.4, "effective_density_of_valence_states_at_300_K_per_cm3": 4.1e+19, "valence_top_at": "Γ", "distance_to_the_next_valence_band_eV": 0.3}, "ground_state": {"method": "r²SCAN+rVV10", "program": "dft", "energy_above_hull_meV_per_atom": 0, "magnetic_order": "none"}, "notes_on_the_results": {"notes": ["The remaining notes are on the crystal's structure and ground state.", "At its size, the gap in r²SCAN+rVV10 is typically 20 to 40% too narrow, by our tests, and can be under half the real one."]}, "run_times": {"this_property": ["r²SCAN+rVV10 single point with band energies (8 atoms, 48 k-points, bands at 60 k-points): 12 s on 4 vCPUs (Intel Xeon).", "r²SCAN+rVV10 single point with band energies, 5 runs (8 atoms, 48 k-points): from 5 s (bands at 250 k-points) to 10 s (bands at 320 k-points) on 16 vCPUs (Intel Xeon), summing to 35 s.", "BoltzTraP2, band interpolation and Boltzmann transport (8 atoms, 3 bands, 691 irreducible k-points): 30 s on 4 vCPUs (AMD EPYC).", "Together these used 12 vCPU-minutes."]}}